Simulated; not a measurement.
{"formula": "YN", "space_group": "Fm-3m", "property": "shifts of the vibrations at Γ with pressure", "method": {"name": "harmonic modes at Γ, from force constants by perturbation theory in r²SCAN, in cells with 2% less and more volume, with the shape and atoms relaxed", "program": "The DFT code, with our own scripts for the modes and their slopes", "known_error": "In our tests on 14 insulators without moments, half of 62 measured slopes, all under 10 cm⁻¹ per GPa, were met within 0.4, and nine in ten within 1.1."}, "notes": ["In our runs in r²SCAN the transverse optical mode of such rare-earth nitrides was soft, and imaginary in LaN, NdN and SmN, whose measured structures are cubic. Other calculations also find cubic LaN unstable at 0 K, but stable at 500 K (Chen et al., arXiv:2104.12879). So the real mode may be much stiffer at room temperature, and any value that rests on it is doubtful.", "A Grüneisen parameter is −d ln ν/d ln V, and a slope is that times the frequency over the bulk modulus, both at zero pressure and 0 K.", "Polar modes are taken at their transverse frequencies.", "In our tests, two codes' Grüneisen parameters differed by up to 0.15 for lines above 170 cm⁻¹, and mostly by up to 0.4 for those from 90 to 150, and none under 90 was compared."], "values": {"highest_mode_slope_cm-1_per_GPa": 4.0, "highest_mode_gruneisen_parameter": 3.56, "least_gruneisen_parameter_of_modes_from_50_cm-1": 3.56, "modes": [{"frequency_cm-1": 192, "symmetry": "T1u", "allowed_in": "infrared", "gruneisen_parameter": 3.56, "slope_cm-1_per_GPa": 4.0, "kinetic_energy_and_motion": "N 86%"}], "bulk_modulus_GPa": 170}, "structure": {"cell": {"a": 4.896}, "sites": [["Y", "4a", 0, 0, 0], ["N", "4b", 0.5, 0.5, 0.5]], "relaxed_in": "r²SCAN", "starting_structure": "a measured one from the Crystallography Open Database"}, "ground_state": {"method": "r²SCAN", "program": "dft", "energy_above_hull_meV_per_atom": 0, "magnetic_order": "none"}, "notes_on_the_results": {"notes": ["A separate calculation of its harmonic spectrum, by frozen waves, found no imaginary mode at its own wavevectors.", "The remaining notes are on the crystal's structure and ground state.", "At its size, the gap in r²SCAN is typically 20 to 40% too narrow, by our tests, and can be under half the real one."]}, "run_times": {"this_property": ["r²SCAN relaxation in a fixed cell, 3 runs (2 atoms, 11×11×11 k-mesh, 1 step): 2 to 4 s each on 4 vCPUs (Intel Xeon), summing to 10 s.", "r²SCAN DFPT Γ-point phonons with their ground state, 3 runs (2 atoms, 9×9×9 k-mesh): 6 to 16 s each on 4 vCPUs (Intel Xeon), summing to 30 s.", "Together these used 2.7 vCPU-minutes."]}}